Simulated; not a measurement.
{"formula": "Li3TbBi2", "space_group": "P-3m1", "property": "orbital make-up of the electronic states", "method": {"name": "r²SCAN, with Löwdin's projections of the states", "program": "our DFT code", "known_error": "In our tests on 61 crystals, our DFT code and VASP agreed within 0.05 eV on a centre and 1 point on a share nine times in ten, but another choice of orbitals often changes a share by 10 to 60% of itself, and typically moves a centre by 0.1 eV, or by 0.3 for an early metal's d and 0.7 for a metal's p."}, "notes": ["Our DFT code projects the states on free atoms' orbitals, made orthogonal by Löwdin's method, and our own script averages over energy, so counts and shares are approximate.", "A shell's centre is the mean energy of the middle 80% of its filled states, over all its element's atoms, and its marks are the means around their 10% and 90% points. Its count includes its share of the bonds, so a formally empty shell has one too.", "Energies are from the Fermi level, and states are counted down to −17 eV. A shell may have gaps between its marks, so its centre is a mean and needn't be a level. Weight in a distant band can pull a mark far out, and the centre too.", "Densities of states are of both spins, and are converged to about 5%, except beside narrow peaks and in dips. Those at the Fermi level are averaged over about 0.1 eV, so beside a steep edge they take in its tail.", "The rest of the states lies in shells that aren't named, such as most elements' outer s, or in no orbital, as between the atoms. Most metals' empty p shells aren't projected on, so their neighbours' counts and shares take in part of that weight.", "The d shell of Tb is wide enough to take in part of the neighbours' states, so its weight in the filled states and at the Fermi level can be too high.", "These states are calculated without spin–orbit coupling, which would split Bi 6p.", "The remaining notes are on the crystal's structure and ground state.", "Tb is calculated as trivalent, with its 4f electrons held in the core, so their moment and levels are left out. Its PAW file is pslibrary's, regenerated with an added f projector that was set by agreement with VASP.", "The ground state's values with spin–orbit coupling are our DFT code's without it, plus the changes that VASP finds in r²SCAN, since our DFT code can't add it with our PAW files that hold 4f electrons in the core."], "caution": "The crystal's structure or ground state is in some doubt; see the notes after the results.", "values": {"filled_shells": {"Tb 5d": {"electrons_per_atom": 2.0, "centre_eV": null, "lower_mark_eV": null, "upper_mark_eV": -1.5}, "Bi 6s": {"electrons_per_atom": 1.7, "centre_eV": -11.19, "lower_mark_eV": -11.5, "upper_mark_eV": -10.2}, "Bi 6p": {"electrons_per_atom": 4.4, "centre_eV": -2.67, "lower_mark_eV": -4.1, "upper_mark_eV": -1.4}}, "states_at_the_fermi_level_per_eV_per_atom": 0.021, "mean_states_per_eV_per_atom_in_ranges_from_the_fermi_level": {"−1.5 to 0 eV": 0.14, "−0.3 to 0 eV": 0.012, "0 to 0.3 eV": 0.091, "0 to 1.5 eV": 0.29}, "shares_at_the_fermi_level_percent": {"Tb 5d": 69, "Bi 6p": 18, "the rest": 13}, "states_at_the_fermi_level_per_eV_per_atom_of_its_element": {"Tb 5d": 0.088, "Bi 6s": 0.0, "Bi 6p": 0.011}}, "structure": {"cell": {"a": 4.634, "c": 7.329}, "sites": [["Li", "1a", 0, 0, 0], ["Li", "2d", "1/3", "2/3", 0.1479], ["Tb", "1b", 0, 0, 0.5], ["Bi", "2d", "1/3", "2/3", 0.7472]], "relaxed_in": "r²SCAN", "starting_structure": "a measured one from the Crystallography Open Database"}, "ground_state": {"method": "r²SCAN", "program": "our DFT code", "energy_above_hull_meV_per_atom": 0, "magnetic_order_without_4f_moments": "none"}, "notes_on_the_results": {"notes": ["Part of Tb 5d lies far down, among the s bands, which pull its lower mark down to −8.0 eV, and can pull its centre too, which comes out at −2.74 eV, so neither is given as a value.", "Within 1.5 eV of the Fermi level the density of states, per eV and atom and averaged over about 0.1 eV, is highest (0.46) at +0.90 eV. Within 1.5 eV of the Fermi level it is lowest (0.009) at −0.10 eV.", "The remaining notes are on the crystal's structure and ground state.", "The ground state's bands, in r²SCAN, touch or overlap only slightly, and that functional can close a real gap."]}, "run_times": {"this_property": ["Our DFT code, r²SCAN single point with density of states (6 atoms, 405 k-points, 2,304-point k-mesh for the density of states): 8 s on 16 vCPUs (AMD EPYC)."]}}